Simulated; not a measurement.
{"formula": "NaSbS2", "space_group": "C2/m", "property": "elastic stiffness", "method": {"name": "r²SCAN, from the stresses under small strains with the atoms relaxed, at 0 K", "program": "dft", "known_error": "In our tests of r²SCAN on semiconductors and insulators without moments, the bulk modulus was typically 6% from the measured one (167 crystals), and the shear modulus 4%, mostly too high (57)."}, "notes": ["The values leave out spin–orbit coupling.", "The remaining notes are on the crystal's structure and ground state.", "A real form can lie above another if it is made at high pressure or temperature. DFT can also misrank two forms, as r²SCAN puts rutile above anatase, and hcp Co above bcc."], "caution": "Some of these results are doubtful; see the notes after them.", "structure": {"cell": {"a": 12.773, "b": 5.571, "c": 5.897, "beta": 116.07}, "sites": [["Na", "4i", 0.1268, 0, 0.374], ["Sb", "4i", 0.3668, 0, 0.084], ["S", "4i", 0.1371, 0, 0.8767], ["S", "4i", 0.3786, 0, 0.6862]], "relaxed_in": "r²SCAN", "starting_structure": "a calculated one from the Materials Project"}, "values": {"bulk_modulus_GPa": null, "shear_modulus_GPa": null, "young_modulus_GPa": null, "poisson_ratio": null, "elastically_stable": null, "elastic_constants_GPa": null, "density_g_per_cm3": 3.68}, "measured": ["Measured on NaSbS2 (β, NaCl type, high-temperature modification, Fm-3m): density 3.54 g/cm³ (directly measured, not X-ray density).", "Measured on NaSbS2 (β, NaCl type, high-temperature modification, Fm-3m): density 3.6 g/cm³ (X-ray density)."], "ground_state": {"method": "r²SCAN", "program": "dft", "energy_above_hull_meV_per_atom": 27, "magnetic_order": "none"}, "notes_on_the_results": {"notes": ["A strain of about 1% moves atoms by up to 0.26 Å, and that cell ends about 17 meV per atom below the relaxed crystal. So the crystal is unstable, or only a small barrier keeps it from a lower structure, and there are no reliable elastic constants. Atoms of the site S1, counting that element's sites in the structure's order, move furthest, one of them roughly along b, under the strain ε₂ = +1%, ε₄ = −1.5% (x along a and y in the plane of a and b).", "A linear fit to the stresses all the same gives, in GPa, C₁₁ = 61.8, C₁₂ = 11.4, C₁₃ = 11.7, C₂₂ = 89.9, C₂₃ = 9.7, C₃₃ = 41.2, C₄₄ = 3.0, C₅₅ = 18.1, C₆₆ = −25.5, C₁₅ = 7.8, C₂₅ = 1.0, C₃₅ = −2.3, C₄₆ = −25.5 (atoms relaxed under strains of about 1%, x along a and y in the plane of a and b). By those the crystal would be mechanically unstable, but such a fit can't show that it is. These numbers may be far off, and don't count as results.", "That fit includes the lower structure's stress, so its numbers aren't this crystal's.", "The remaining notes are on the crystal's structure and ground state.", "The crystal lies 27 meV per atom above another structure of this formula, one from the Materials Project in space group C2/c.", "Without spin–orbit coupling, a narrow gap in r²SCAN of a compound of Sb, Te, Hg or Tl can be too wide as well as too narrow."]}, "run_times": {"this_property": ["r²SCAN relaxation in a fixed cell for the elastic constants, 8 runs (8 atoms, 96 k-points): from 9 s (7 steps) to 24 s (10 steps) on 16 vCPUs (AMD EPYC), summing to 2.0 min."]}}